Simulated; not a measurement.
{"formula": "Mg(O2)F2", "space_group": "C2/m", "property": "band gap and magnetic moments under pressure", "method": {"name": "r²SCAN+rVV10, from cells of slightly less and more volume with the shape and atoms relaxed, at 0 K", "program": "dft", "known_error": "In our tests of r²SCAN on nine mostly stiff crystals without moments, the gap's dE/d ln V was on average 1.0 eV from the measured one and its dE/dP 7 meV per GPa, though a soft crystal's error per GPa can be many times that, and those tests say nothing of a magnet's slopes."}, "notes": ["Its molecules, chains or layers are only weakly bound to one another, so the modulus, and any slope per GPa, is rough.", "The remaining notes are on the crystal's structure and ground state.", "Where the moments lie on non-metals, the gap in r²SCAN+rVV10 can be far narrower than a hybrid functional's.", "r²SCAN+rVV10 can choose the wrong magnetic order, or give one to a crystal that really has none."], "caution": "Some of these results are doubtful; see the notes after them.", "values": {"gap_slope_with_pressure_meV_per_GPa": 108, "gap_slope_with_log_volume_eV": -1.94, "least_direct_gap_slope_with_log_volume_eV": -0.97, "log_moment_slope_with_log_volume": 0.01, "hydrostatic_bulk_modulus_GPa": 18.0}, "structure": {"cell": {"a": 5.302, "b": 3.046, "c": 8.068, "beta": 89.94}, "sites": [["Mg", "2a", 0, 0, 0], ["O", "4i", 0.0152, 0, 0.4261], ["F", "4i", 0.333, 0, 0.1157]], "relaxed_in": "r²SCAN+rVV10", "starting_structure": "a calculated one from the Alexandria database"}, "ground_state": {"method": "r²SCAN+rVV10", "program": "dft", "energy_above_hull_meV_per_atom": 81, "band_gap_eV": 2.55, "magnetic_order": "antiferromagnetic"}, "notes_on_the_results": {"notes": ["With 2% less and more volume (steps of 0.02 in ln V), and the shape and atoms relaxed, in the same magnetic order, the pressure changes by +0.40 and −0.32 GPa, which is a bulk modulus of 18.0 GPa. Each 1% of volume changes a by 0.11%, b by 0.11% and c by 0.78%, and the angles too.", "The r²SCAN+rVV10 gap changes by +42 meV when squeezed and by −35 meV when stretched, so dE/d ln V is −1.94 eV and dE/dP is 107.5 meV per GPa.", "The least direct gap changes by +21 meV when squeezed and by −18 meV when stretched, so its dE/d ln V is −0.97 eV and its dE/dP is 53.8 meV per GPa.", "The integral of the spin density's size, which is 0.41 μB per atom, changes by −0.02% when squeezed and by +0.02% when stretched, so d ln m/d ln V is 0.01.", "A slope of under 1 eV in the volume is within the method's error, so even its sign is unsure.", "The remaining notes are on the crystal's structure and ground state.", "In its magnetic order, a distortion strains the crystal by up to 0.8% and shifts atoms by up to 0.04 Å, which is averaged out in the structure that is given."]}, "run_times": {"this_property": ["r²SCAN+rVV10 relaxation in a fixed cell, 11 runs (10 atoms, 280 k-points, spin-polarised): from 8 s (1 step) to 23 s (5 steps) on 16 vCPUs (AMD EPYC), summing to 2.8 min.", "r²SCAN+rVV10 single point with band energies, 3 runs (10 atoms, 280 k-points, bands at 122 k-points, spin-polarised): 9 to 11 s each on 16 vCPUs (AMD EPYC), summing to 29 s.", "Together these used 53 vCPU-minutes."]}}